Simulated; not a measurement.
{"title": "A matched pair for the selective deposition of Mo: MoOCl₄, with no inhibitor, on Mo(110) and on SiO₂", "precursor": "MoOCl₄ [tetrachlorooxomolybdenum]", "co-reactant": "H₂ [hydrogen]", "series": ["Selective deposition: MoOCl₄ [tetrachlorooxomolybdenum], with no inhibitor, on two surfaces. The first is each member in turn, and the second is amorphous SiO₂ with 4.1 OH per nm²", "Selective deposition: each precursor, with no inhibitor, on two surfaces. The first is bare Mo(110), and the second is amorphous SiO₂ with 4.1 OH per nm²", "Selective deposition: MoOCl₄ [tetrachlorooxomolybdenum], with no inhibitor, on two surfaces. The first is bare Mo(110), and the second is each member in turn"], "method": "Plane-wave PAW DFT, on periodic slabs. Learned potentials quenched any glass and proposed the poses and paths, and r²SCAN+rVV10 refined the lowest, so it gives the structures, bond lengths and charges. The other functionals' energies are single points on those structures, with hybrids only where the slab has a gap. A lower pose or path may exist, and only a few sorts of first reaction were searched.", "known_errors": "Such calculations failed our test of whether they predict a measured selectivity. A kinetic rule, which we fixed beforehand, turned their energies into a call of growth on one surface, on the other, or with no selectivity. It was right for 22 of 50 published cases (44%), where always saying “no selectivity” is right for 25. Of the 25 selective cases it got 6 and had 3 backwards, and it called 9 of the other 25 selective. Where all the functionals agreed it was right for 19 of 38. On 24 further cases it got 11, as does that same guess. This tests the slabs, the energies and that rule together, and says nothing of any one energy's accuracy. The simpler comparisons of rates that are given here weren't tested themselves, and neither they nor the methods' agreement should be read as a forecast of whether or where a film grows. Each surface is one small, ideal patch, which is taken to stay as it is. A rate is that of the most reactive site that was found, however scarce, so a face with few such sites can seem as reactive as one with many. Steps, grain boundaries, dirt, later reactions, the precursor's decomposition in the gas and the growth of nuclei are left out, so a ratio of first steps' rates isn't a film's selectivity. This method's transition states missed our check against measurements: r²SCAN+rVV10 put 18 of 19, mostly of small molecules on silicon and metals, lower against the gas than experiments do, and was off by 0.38 eV on average (76% of their mean size, or 3.7 decades in a rate at 250 °C), and rev-vdW-DF2 by 0.30 eV (59%). A second check judged r²SCAN+rVV10's mean errors by pass marks that we fixed beforehand. Its measurements are mostly of small molecules, and its desorptions mostly of weakly bound ones, near 200 K. The 55 free-energy barriers to desorption from metals were 22% off, mostly too high, which passes, but is no better than guessing one value for all (rev-vdW-DF2 was 30% off, mostly too low, and misses). Without Au and Ag r²SCAN+rVV10's error is 32%, which would miss. The 31 on bare oxides and graphite were 18% off, which passes (rev-vdW-DF2 was 29% off, and misses). The 20 prefactors of desorption were 1.5 decades off, mostly too high, which only just passes, but is no better than guessing one value for all. The 16 free-energy barriers to a first reaction on metals were 26% off, mostly too low, which misses (rev-vdW-DF2 was 26% off, mostly too low, and misses). The 14 free-energy barriers to a layer's decomposition on metals were 51% off, mostly too high, which misses, and is no better than guessing one value for all (rev-vdW-DF2 was 50% off, and misses). The worst was four times too high, in a perfect layer that left its fragments no free site, and 3 more layers gave no value. The 10 chances that a precursor reacts at a collision were 4.2 decades off, too high in 8, which misses, and is no better than guessing one value for all (rev-vdW-DF2 was 4.0 decades off, too high in 8, and misses). About half of those references are our estimates from the dose that saturates a face, whereas the calculation is for its best site. The 12 chances that H₂ or CH₄ reacts at a collision with a metal were 1.6 decades off, too high in 12, which passes (rev-vdW-DF2 was 1.0 decades off, too high in 10, and passes). The 43 full layers' densities were 27% off, which misses. On metals the outcome was right for 42 of 43 molecules that react on heating, and 18 of 27 that leave whole, which misses. Another 5 of its slowest cases hadn't ended. No rate was checked for a precursor of Mo, Ru or Hf, on a native oxide, or for any precursor on a layer. The SiO₂ slab isn't in its lowest form. The values here count from the slab as it was prepared, unless they say otherwise.", "definitions": "Energies are electronic ones, in eV, with no zero-point term. A binding energy, a top and a reaction energy count from the surface and the molecule apart, and are negative where they lie lower. A reaction's top is its highest saddle, or what stands in for one, and its products may lie higher still. Its barrier is that top above the whole molecule's bound state, as it's given. No barrier was searched between that state and the gas or a path's start, so the desorption barrier is taken as the binding's size. A reaction's values are those of the site where its path was followed, and its product may lie lower at another. A table of the fastest reaction's rates takes each method's own fastest at each temperature. A star marks what is bound to the surface, and ·H a molecule or ligand that has taken up a hydrogen.", "rates": {"about": "Rates are by transition-state theory, from each named method's energies on r²SCAN+rVV10's structures, with a value for each temperature. The spread is the range of the methods' logarithms. rev-vdW-DF2 and optB88-vdW are close kin, so their agreement shows little. Gases are ideal, with their translation, rigid rotation, symmetry number and spin. Calculated vibrations are r²SCAN+rVV10's harmonic ones, of the whole molecule and of the surface's light atoms that it engages. A small imaginary one counts as real, and any under 50 cm⁻¹ is raised to that. Estimated vibrations come from a rule of ours, which turns a gas's rigid motions into soft vibrations and is fitted to calculated ones, so their prefactors are only typical ones. On 919 calculated states, most of them outside that fit, it misses the free energy's thermal part by 12% on average (about 13-fold in a rate at 280 °C), and by far more with bulky ligands, so it's shifted to match a like calculated state where there is one. Where H₂ meets a precursor's fragment, the estimate for a top or an added product is instead the median of the like calculated ones, which misses those by 7% on average. Every site is taken to cover 0.2 nm², to match the calculated one, to ignore its neighbours and to trap each molecule that strikes it while it's empty. Desorption follows from that by detailed balance. “At once” marks a constant over kT/h, about 10¹³ s⁻¹, where this theory fails and no spread is given. A reaction's rate is how fast an unreacted site is converted for good, if that were its only reaction. A product can fall back until its by-product leaves, or until a further step uses it up, which is assumed to take a second. Only the time that a site spends unreacted is counted, so a rate can exceed that step's. An H atom that splits off an arriving molecule on a metal is assumed not to return. The rate includes the wait for a molecule, so it can't exceed the collisions, and methods that all reach that limit may still differ on the barrier. Tunnelling, other conformers and a weakly bound molecule's free gliding are left out, so the spread isn't the whole error. These are single steps on an ideal face, and not rates of growth.", "celsius": [250, 400, 550], "pressures_Pa": {"precursor": 10, "co-reactant": 100}}, "surfaces": {"Mo(110)": {"is": "bare Mo(110)", "work_function_eV": {"r²SCAN+rVV10": 4.74}}, "SiO₂": {"is": "amorphous SiO₂ with 4.1 OH per nm²", "note": "This is one patch of 1.5 nm² of one glass, whose sites differ from each other and from other patches'. It has strained small rings, and hollows about 5 Å deep.", "slab's_band_edges_from_the_vacuum_eV": {"r²SCAN+rVV10": {"highest_filled": -8.15, "lowest_empty": -1.93}, "HSE06-D3(BJ)": {"highest_filled": -9.09, "lowest_empty": -1.75}}}}, "precursor_on_the_clean_surfaces": {"Mo(110)": {"cell": "1.12 nm², 64 atoms before the gas, 3×3 k-points and 540 eV", "doubts": ["Some of these results are doubtful; see the notes after them."], "whole_molecule": "No adsorbed state in which it stays whole is given.", "fastest_reaction_by_r²SCAN+rVV10_at_400_C": {"equation": "MoOCl₄ → MoOCl₃* + Cl*", "doubts": ["Some of these results are doubtful; see the notes after them."], "sort": "scission of its Mo–Cl bond", "bader_charge_of_the_gas's_atoms_at_its_end_e": -2.13, "reaction_energy_eV": {"r²SCAN+rVV10": -7.1, "rev-vdW-DF2": -6.48, "optB88-vdW": -6.42, "spread": "0.68 eV (10%)"}, "vibrations": "calculated", "notes_on_the_results": {"doubts": ["No barrier was found on the path to its product, so its rate is an upper limit."]}}, "log10_rate_of_the_fastest_reaction_per_site_per_second": {"r²SCAN+rVV10": [4.2, 4.1, 4.1], "rev-vdW-DF2": [4.2, 4.1, 4.1], "optB88-vdW": [4.2, 4.1, 4.1], "spread": [0.0, 0.0, 0.0]}, "other_reactions": [{"equation": "MoOCl₄ → MoCl₄* + O*", "doubts": ["Some of these results are doubtful; see the notes after them."], "r²SCAN+rVV10": {"top_eV": -6.28, "reaction_energy_eV": -8.04}, "notes_on_the_results": {"doubts": ["Its saddle is DFT's version of a proposed path's top, and wasn't joined to the reactants and the product, so a higher one may lie on the way.", "Its reaction energy is that of a lower form of the product, to which no way was calculated."]}}], "notes_on_the_results": {"doubts": ["No bound state of the whole molecule was found.", "The search for poses also met a reacted state (MoOCl₄ → MoOCl* + Cl* + Cl* + Cl*) at about -8.4 eV in r²SCAN+rVV10, below the bound molecule and every product on the surface that is given. No path to it is given, so the molecule may be held more firmly than these values and rates suggest."]}}, "SiO₂": {"cell": "1.45 nm², 101 atoms before the gas, 1×1 k-points and 540 eV", "whole_molecule": {"held_by": "1 bond between its Mo and the face's O and 1 hydrogen bond between its Cl and the face's H", "shortest_distances_Å": {"its Mo to the face's O": 2.42, "its Cl to the face's H": 2.36}, "its_most_stretched_bond": "Mo–Cl, by 4%", "bader_charge_of_the_bound_molecule_e": -0.02, "binding_energy_eV": {"r²SCAN+rVV10": -0.96, "rev-vdW-DF2": -0.78, "optB88-vdW": -0.95, "HSE06-D3(BJ)": -0.97, "ωB97M-V": -0.99, "spread": "0.21 eV (22%)"}, "vibrations": "calculated", "desorption": {"log10_prefactor_per_second_at_400_C": 17.2, "log10_rate_constant_per_second": {"r²SCAN+rVV10": [9.2, 11.0, 12.1], "rev-vdW-DF2": [10.9, 12.3, 13.2], "optB88-vdW": [9.3, 11.0, 12.1], "HSE06-D3(BJ)": [9.0, 10.9, 12.0], "ωB97M-V": [8.9, 10.7, 11.9], "spread": [2.0, 1.6, 1.3]}}}, "fastest_reaction_by_r²SCAN+rVV10_at_400_C": {"equation": "O–H* + MoOCl₄ → O–MoOCl₃* + HCl", "doubts": ["Some of these results are doubtful; see the notes after them."], "sort": "exchange of its Cl with the face's O–H", "lengths_at_its_top_Å": {"O–Mo, forming": 3.18}, "barrier_eV": {"r²SCAN+rVV10": 0.66, "rev-vdW-DF2": 0.58, "optB88-vdW": 0.61, "HSE06-D3(BJ)": 0.63, "ωB97M-V": 0.68, "spread": "0.10 eV (15%)"}, "top_eV": {"r²SCAN+rVV10": -0.3, "rev-vdW-DF2": -0.2, "optB88-vdW": -0.33, "HSE06-D3(BJ)": -0.34, "ωB97M-V": -0.31, "spread": "0.14 eV (47%)"}, "reaction_energy_with_the_by_product_in_the_gas_eV": {"r²SCAN+rVV10": 0.03, "rev-vdW-DF2": 0.08, "optB88-vdW": -0.03, "HSE06-D3(BJ)": -0.04, "ωB97M-V": -0.06, "spread": "0.14 eV"}, "the_same_with_the_product_settled_to_a_lower_form_which_the_rates_do_not_use_eV": {"r²SCAN+rVV10": -0.5, "rev-vdW-DF2": -0.35, "optB88-vdW": -0.5, "HSE06-D3(BJ)": -0.54, "ωB97M-V": -0.63, "spread": "0.28 eV (56%)"}, "desorption_barrier_of_the_by_product_eV": {"r²SCAN+rVV10": 0.5, "rev-vdW-DF2": 0.4, "optB88-vdW": 0.44, "HSE06-D3(BJ)": 0.42, "ωB97M-V": 0.36, "spread": "0.14 eV (28%)"}, "vibrations": "calculated", "log10_prefactor_per_second_at_400_C": 13.0, "notes_on_the_results": {"doubts": ["Its top is that of an earlier step, on the one way that DFT traced back from its path's start, and another way might be lower."]}}, "log10_rate_of_the_fastest_reaction_per_site_per_second": {"r²SCAN+rVV10": [1.4, 1.0, 0.8], "rev-vdW-DF2": [0.5, 0.3, 0.2], "optB88-vdW": [1.8, 1.3, 1.0], "HSE06-D3(BJ)": [1.9, 1.4, 1.1], "ωB97M-V": [1.6, 1.1, 0.9], "spread": [1.4, 1.1, 0.9]}, "other_reactions": [{"equation": "O–H* + MoOCl₄ → O–MoCl₄(OH)*", "doubts": ["Some of these results are doubtful; see the notes after them."], "r²SCAN+rVV10": {"top_eV": -0.11, "reaction_energy_eV": -0.13}, "notes_on_the_results": {"doubts": ["At 400 °C its product mostly falls back.", "Its product is only a shoulder just past the saddle, and no settled form of it was found."]}}]}}, "co_reactant_on_the_clean_surface": {"Mo(110)": {"cell": "1.12 nm², 64 atoms before the gas, 3×3 k-points and 510 eV", "whole_molecule": {"held_by": "2 bonds between its H and the face's Mo", "shortest_distances_Å": {"its H to the face's Mo": 1.88}, "its_most_stretched_bond": "H–H, by 17%", "bader_charge_of_the_bound_molecule_e": -0.17, "binding_energy_eV": {"r²SCAN+rVV10": -0.5, "rev-vdW-DF2": -0.4, "optB88-vdW": -0.35, "spread": "0.15 eV (30%)"}, "vibrations": "calculated", "desorption": {"log10_prefactor_per_second_at_400_C": 14.4, "log10_rate_constant_per_second": {"r²SCAN+rVV10": [10.2, 11.2, 11.7], "rev-vdW-DF2": [11.1, 11.9, 12.3], "optB88-vdW": [11.6, 12.3, 12.6], "spread": [1.4, 1.1, 0.9]}}}, "fastest_reaction_by_r²SCAN+rVV10_at_400_C": {"equation": "H₂ → H* + H*", "doubts": ["Some of these results are doubtful; see the notes after them."], "sort": "scission of its H–H bond", "lengths_at_its_top_Å": {"H–H, parting": 1.06}, "bader_charge_of_the_gas's_atoms_at_its_end_e": -0.98, "barrier_eV": {"r²SCAN+rVV10": 0.05, "rev-vdW-DF2": 0.07, "optB88-vdW": 0.08, "spread": "0.03 eV"}, "top_eV": {"r²SCAN+rVV10": -0.45, "rev-vdW-DF2": -0.34, "optB88-vdW": -0.27, "spread": "0.18 eV (40%)"}, "reaction_energy_eV": {"r²SCAN+rVV10": -1.62, "rev-vdW-DF2": -1.41, "optB88-vdW": -1.33, "spread": "0.29 eV (18%)"}, "vibrations": "calculated", "log10_prefactor_per_second_at_400_C": 13.0, "notes_on_the_results": {"doubts": ["By r²SCAN+rVV10 at 400 °C its H could return within a second, so its rate holds only if that H is carried off."]}}, "log10_rate_of_the_fastest_reaction_per_site_per_second": {"r²SCAN+rVV10": [6.2, 6.2, 6.1], "rev-vdW-DF2": [6.2, 6.1, 6.0], "optB88-vdW": [6.2, 6.0, 5.9], "spread": [0.0, 0.2, 0.2]}}}, "co_reactant_on_what_the_precursor_leaves_at_250_C": {"SiO₂": {"the_fragment": "It's the product of O–H* + MoOCl₄ → O–MoOCl₃* + HCl. The fragment is taken as given. By r²SCAN+rVV10 at 250 °C and 10 Pa it forms at 10^1.4 s⁻¹ for each site. That first reaction has doubts of its own. An atom that is called the face's may be the fragment's.", "cell": "1.45 nm², 105 atoms before the gas, 1×1 k-points and 540 eV", "whole_molecule": {"held_by": "no bond or hydrogen bond, going by distances", "shortest_distances_Å": {"its H to the face's Cl": 3.47}, "bader_charge_of_the_bound_molecule_e": 0.0, "binding_energy_eV": {"r²SCAN+rVV10": -0.02, "rev-vdW-DF2": -0.02, "optB88-vdW": -0.03, "HSE06-D3(BJ)": -0.04, "ωB97M-V": -0.03, "spread": "0.02 eV"}, "vibrations": "calculated", "desorption": {"log10_prefactor_per_second_at_400_C": 11.1, "log10_rate_constant_per_second": {"r²SCAN+rVV10": [12.0, 11.8, 11.6], "rev-vdW-DF2": [11.9, 11.8, 11.6], "optB88-vdW": [11.9, 11.7, 11.6], "HSE06-D3(BJ)": [11.8, 11.7, 11.5], "ωB97M-V": [11.9, 11.7, 11.6], "spread": [0.2, 0.1, 0.1]}}}, "fastest_reaction_by_r²SCAN+rVV10_at_400_C": {"equation": "MoOCl₃* + H₂ → MoHOCl₂* + HCl", "sort": "transfer of its hydrogen to the fragment's Cl", "lengths_at_its_top_Å": {"H–H, parting": 0.79, "H–Cl, forming": 2.05, "Mo–H, forming": 2.06}, "barrier_eV": {"r²SCAN+rVV10": 1.24, "rev-vdW-DF2": 1.26, "optB88-vdW": 1.28, "HSE06-D3(BJ)": 1.26, "ωB97M-V": 1.21, "spread": "0.07 eV (6%)"}, "top_eV": {"r²SCAN+rVV10": 1.21, "rev-vdW-DF2": 1.24, "optB88-vdW": 1.25, "HSE06-D3(BJ)": 1.22, "ωB97M-V": 1.18, "spread": "0.07 eV (6%)"}, "reaction_energy_with_the_by_product_in_the_gas_eV": {"r²SCAN+rVV10": 1.04, "rev-vdW-DF2": 1.02, "optB88-vdW": 1.09, "HSE06-D3(BJ)": 0.84, "ωB97M-V": 0.74, "spread": "0.35 eV (34%)"}, "desorption_barrier_of_the_by_product_eV": {"r²SCAN+rVV10": 0.39, "rev-vdW-DF2": 0.35, "optB88-vdW": 0.45, "HSE06-D3(BJ)": 0.42, "ωB97M-V": 0.39, "spread": "0.10 eV (26%)"}, "vibrations": "calculated", "log10_prefactor_per_second_at_400_C": 8.9}, "log10_rate_of_the_fastest_reaction_per_site_per_second": {"r²SCAN+rVV10": [-8.8, -6.0, -4.2], "rev-vdW-DF2": [-9.0, -6.2, -4.3], "optB88-vdW": [-9.1, -6.2, -4.4], "HSE06-D3(BJ)": [-8.8, -6.0, -4.2], "ωB97M-V": [-8.5, -5.8, -4.0], "spread": [0.6, 0.4, 0.4]}, "other_reactions": [{"equation": "MoOCl₃* + H₂ → MoHCl₃(OH)*", "r²SCAN+rVV10": {"top_eV": 2.19, "reaction_energy_eV": 1.09}, "notes_on_the_results": {"doubts": ["At 400 °C its product mostly falls back."]}}]}}, "comparison": {"about": "These are calculated steps on ideal slabs, and no forecast of whether or where a film grows, even where the methods agree. A rule that we built on such steps called 22 of 50 published cases of selective deposition rightly (44%), where always saying “no selectivity” gets 25. What follows comes from the same states as the rates above. The precursor's uptake is how often an empty site gains it for at least a second. Where the bound molecule stays that long, every collision is assumed to count, less any that a calculated saddle before that state turns back. Otherwise it's the collisions times the chance of its likeliest reaction that leaves its central atom there. It has a range where a product can fall back or carry that atom off, or where the whole molecule, if it ignored its neighbours, would fill most sites but leaves within a second, as the further step that uses that state up takes a second or no time. Where r²SCAN+rVV10 has a by-product leave within that second, its calculated exit is the further step, and gives no range.", "log10_of_the_precursor's_uptake_on_Mo(110)_over_that_on_SiO₂": {"r²SCAN+rVV10": [2.7, 3.1, 3.3], "rev-vdW-DF2": [3.6, 3.8, 3.8], "optB88-vdW": [2.4, 2.8, 3.0], "spread": [1.2, 1.0, 0.8]}, "at_400_C": "By r²SCAN+rVV10, on Mo(110) the precursor is taken up by reacting (MoOCl₄ → MoOCl₃* + Cl*), at about 10^4 s⁻¹. On Mo(110) DFT didn't search for a barrier on the way to that path's start, so the rate may be too high. On SiO₂ the precursor is taken up by reacting (O–H* + MoOCl₄ → O–MoOCl₃* + HCl), at about 10^1 s⁻¹. On SiO₂ that reaction may have an easier way than the one that is given, so the rate may be too low. Its calculated uptake is at least tenfold faster on Mo(110) by all 3 methods. It's over 1 s⁻¹ on both by all 3 methods."}, "run_times": {"about": "Measured hours of all the calculations that this pair draws on, most of which other records share. A card is a GPU.", "programs": ["dft", "dft", "PET-MAD-S 1.6.0", "simple-dftd3 1.7"], "r²SCAN+rVV10": {"core_hours": 364.39, "card_hours": 0.03}, "rev-vdW-DF2": {"core_hours": 15.95}, "optB88-vdW": {"core_hours": 17.15}, "HSE06-D3(BJ)": {"core_hours": 8.16, "card_hours": 0.06}, "ωB97M-V": {"core_hours": 15.48, "card_hours": 0.13}, "searches, and other runs": {"core_hours": 132.72, "card_hours": 0.1}}}